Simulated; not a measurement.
{"reaction": "GaBr3(thf) → GaBr3 + THF", "what": "Loss of thf from tribromo(tetrahydrofuran)gallium as a neutral molecule, in the gas", "ligands": {"thf": "tetrahydrofuran"}, "about": "Each species is calculated as one uncharged molecule in vacuum, in its lowest form found, whatever its form in a real solid, liquid or vapour. Molecules are chosen to fill series, and some have never been made.", "series": ["Loss of thf from MBr3(thf) as a neutral molecule, in the gas", "Loss of L from GaBr3L as a neutral molecule, in the gas", "Loss of thf from Ga(thf)Z3 as a neutral molecule, in the gas"], "method": {"program": "The DFT code, in Gaussian basis sets, with all electrons and scalar relativity (X2C).", "structures": "Shapes, conformers and spins were searched with the learned potential OrbMol-v2. The lowest few of each spin were then relaxed in PBE0-D3(BJ), which also gave the harmonic vibrations. That used x2c-TZVPPall on C and H, and the energies' basis on other atoms.", "energies": "Single points on those structures, each with a search for lower electronic states, in x2c-TZVPPall (quadruple zeta from K on) with added diffuse functions, and with no counterpoise correction. Open shells are unrestricted, and so is a singlet where that lowers it. Each species has the spin that is lowest in ωB97M-V, which is the main method. ωB97M(2) is a double hybrid.", "CCSD(T)": "On restricted Hartree–Fock orbitals, in x2c-TZVPPall, plus MP2's change on going to x2c-QZVPPall with added diffuse functions. Hf to Hg instead have cc-pwCVTZ-PP and cc-pwCVQZ-PP, with core potentials. The valence is correlated, with any shells just under it, and the rest is frozen. It isn't extrapolated to a complete basis.", "thermal_terms": "An ideal gas at 1 bar, of rigid rotors with PBE0-D3(BJ)'s unscaled harmonic vibrations. The entropy of modes under about 100 cm⁻¹ is damped by Grimme's formula. Only one conformer counts, so entropies and free energies of floppy molecules are rough. All the methods share these terms, and the spin–orbit shift.", "charges_and_bond_orders": "Intrinsic charges and spin populations come from the DFT code's own form of intrinsic atomic orbitals, and bond orders are Wiberg–Mayer indices in similar orbitals.", "spin_orbit_coupling": "Only degenerate radicals' first-order lowering is counted, from their PBE0 orbitals, or for a free atom from the DFT code's built-in PBE atom."}, "check_against_measurements": "On 25 measured binding enthalpies of neutral ligands (mostly CO on transition metals, and amines and ethers on group 13), ωB97M-V is off by a mean of 13 kJ/mol (12%), and misses the marks that were set beforehand. Its changes between like molecules are 52% off, and 23 of the 27 clear ones have the right sign. The other methods' mean errors are PBE0-D3(BJ) 14% (a miss), r²SCAN-D4 17% (a miss), ωB97M(2) 27% (a miss), CCSD(T) 9.9% on 18. CCSD(T)'s leaves out 2 cases with a free Cu atom or opposed spins, withheld by a rule made after this check showed that such values can be far off.", "check_of_the_search": "Of 139 random reactions that were searched again, with 2.5 times the effort and other random starts, 0 of 263 species and 2 of 32 saddles came out over 4 kJ/mol lower. The largest fall in a barrier was 41 kJ/mol (13%). The reaction enthalpies moved by a mean of 0.1 kJ/mol (0.04%). That leaves out 1 whose repeat hadn't ended.", "products_less_reactants": {"enthalpy_at_298_K_kJ_per_mol": {"ωB97M-V": 110.0, "PBE0-D3(BJ)": 102.3, "r²SCAN-D4": 105.9, "ωB97M(2)": 112.6, "CCSD(T)": 114.7}, "agreement": "The 5 values agree on its sign. They span 12 kJ/mol, or 11% of ωB97M-V's.", "its_parts_kJ_per_mol": {"ωB97M-V electronic energy": 117.5, "spin–orbit shift": 0.0, "PBE0-D3(BJ) zero-point energy": -6.6, "heating to 298 K": -0.9}, "PBE0-D3(BJ)_entropy_at_298_K_J_per_mol_K": 164, "ωB97M-V_Gibbs_energy_at_1_bar_kJ_per_mol": {"298 K": 61, "500 K": 26, "700 K": -9}, "D3(BJ)_dispersion's_part_of_PBE0's_value_kJ_per_mol": 21.0}, "the_broken_bond_in_PBE0-D3(BJ)": {"ligand": "thf", "distances_Å": {"Ga–O": 2.016}, "bond_order": 0.37, "relaxed_force_constant_N_per_m": 107, "ligand's_intrinsic_charge_e": 0.24, "ligand's_Bader_charge_e": 0.09, "electronic_energy_to_part_the_unrelaxed_fragments_kJ_per_mol": 138, "their_relaxation_afterwards_kJ_per_mol": {"the rest": -23, "the ligand": -5}}, "ceilings_on_the_rate": {"method": "A rough ceiling, as no path was searched: the equilibrium constant, times the rate at which the two products would rejoin if every collision of hard spheres 5 Å across did so, and at most kT/h. A barrier to rejoining, a change of spin or the need to line up makes the real rate lower, perhaps by powers of ten. It's the forward rate alone, in the high-pressure limit, so a small molecule at a reactor's pressure can be far slower, and a surface far faster. The rates aren't checked against measurements, and an error of 10 kJ/mol changes one 8-fold at 300 °C. The methods share their entropies, whose error can be tenfold too, and isn't in the spread.", "200 °C": {"log10_of_the_rate_per_s": {"ωB97M-V": 6.3, "PBE0-D3(BJ)": 7.2, "r²SCAN-D4": 6.8, "ωB97M(2)": 6.0, "CCSD(T)": 5.8}, "spread_across_methods_in_powers_of_ten": 1.4, "in_ωB97M-V": {"set_by": "the products' parting", "ΔH_kJ_per_mol": 107, "log10_of_the_prefactor_of_exp(−ΔH/RT)_per_s": 18.2}}, "300 °C": {"log10_of_the_rate_per_s": {"ωB97M-V": 8.4, "PBE0-D3(BJ)": 9.1, "r²SCAN-D4": 8.8, "ωB97M(2)": 8.2, "CCSD(T)": 8.0}, "spread_across_methods_in_powers_of_ten": 1.1, "in_ωB97M-V": {"set_by": "the products' parting", "ΔH_kJ_per_mol": 106, "log10_of_the_prefactor_of_exp(−ΔH/RT)_per_s": 18.1}}, "400 °C": {"log10_of_the_rate_per_s": {"ωB97M-V": 9.9, "PBE0-D3(BJ)": 10.5, "r²SCAN-D4": 10.2, "ωB97M(2)": 9.7, "CCSD(T)": 9.6}, "spread_across_methods_in_powers_of_ten": 1.0, "in_ωB97M-V": {"set_by": "the products' parting", "ΔH_kJ_per_mol": 104, "log10_of_the_prefactor_of_exp(−ΔH/RT)_per_s": 18.0}}}, "species": [{"species": "GaBr3(thf)", "name": "tribromo(tetrahydrofuran)gallium", "formula": "C4H8Br3GaO", "spin": "singlet", "starts_relaxed": {"by the learned potential": 32, "by DFT, until clearly higher": 2}, "in_PBE0-D3(BJ)": {"bonds_to_the_centre": [{"ligand": "Br", "count": 1, "distances_Å": {"Ga–Br": 2.304}, "bond_order": 0.91, "relaxed_force_constant_N_per_m": 177, "ligand's_intrinsic_charge_e": -0.3}, {"ligand": "Br", "count": 2, "distances_Å": {"Ga–Br": 2.286}, "bond_order": 0.94, "relaxed_force_constant_N_per_m": 193, "ligand's_intrinsic_charge_e": -0.28}, {"ligand": "thf", "count": 1, "distances_Å": {"Ga–O": 2.016}, "bond_order": 0.37, "relaxed_force_constant_N_per_m": 107, "ligand's_intrinsic_charge_e": 0.24}], "angles_degrees": {"Br–Ga–Br": [116, 118], "Br–Ga–O": [99, 101, 102]}, "centre's_charge_e": {"intrinsic": 0.62, "Bader": 1.53}, "dipole_moment_D": 6.56, "highest_filled_level_eV": -7.89, "orbital_gap_eV": 6.7, "zero_point_energy_kJ_per_mol": 321.1, "entropy_at_298_K_J_per_mol_K": 488, "strongest_harmonic_infrared_bands_[cm⁻¹,km/mol]": [[286, 29], [315, 64], [329, 58], [884, 107], [1056, 82]], "atoms_Å": "Ga 0.000 0.000 0.000; Br 1.639 0.936 -1.322; Br -1.973 -0.497 -1.043; Br -0.081 0.740 2.162; C 1.956 -3.679 -0.631; C 2.952 -2.776 0.085; C 2.056 -1.942 0.972; O 0.803 -1.834 0.237; C 0.808 -2.736 -0.906; H 2.351 -4.110 -1.551; H 1.635 -4.495 0.020; H 3.696 -3.325 0.661; H 3.469 -2.136 -0.632; H 1.825 -2.427 1.921; H 2.426 -0.936 1.160; H 0.974 -2.139 -1.805; H -0.173 -3.201 -0.951"}}, {"species": "GaBr3", "name": "gallium tribromide", "formula": "Br3Ga", "spin": "singlet", "starts_relaxed": {"by the learned potential": 16, "by DFT, until clearly higher": 3}, "in_PBE0-D3(BJ)": {"bonds_to_the_centre": [{"ligand": "Br", "count": 3, "distances_Å": {"Ga–Br": 2.251}, "bond_order": 1.05, "relaxed_force_constant_N_per_m": 221, "ligand's_intrinsic_charge_e": -0.2}], "angles_degrees": {"Br–Ga–Br": [120]}, "centre's_charge_e": {"intrinsic": 0.61, "Bader": 1.4}, "dipole_moment_D": 0.0, "highest_filled_level_eV": -8.67, "orbital_gap_eV": 6.29, "zero_point_energy_kJ_per_mol": 7.2, "entropy_at_298_K_J_per_mol_K": 355, "strongest_harmonic_infrared_bands_[cm⁻¹,km/mol]": [[111, 4], [349, 129]], "atoms_Å": "Ga 0.000 0.000 0.000; Br 0.598 -1.378 -1.676; Br -0.030 2.226 -0.329; Br -0.569 -0.849 2.005"}}, {"species": "THF", "name": "tetrahydrofuran", "formula": "C4H8O", "smiles": "C1CCOC1", "spin": "singlet"}], "run_times": ["search over shapes, conformers and spins, with the learned potential OrbMol-v2, 3 runs (4 to 17 atoms): 16 to 50 s each on 4 vCPUs (AMD EPYC, Intel Xeon).", "PBE0-D3(BJ) relaxations and vibrations, in the DFT code (17 atoms): 858 s on 8 vCPUs (AMD EPYC).", "single points in four functionals, with PBE0's charges and bond orders, in the DFT code (17 atoms): 180 s on 8 vCPUs (AMD EPYC).", "PBE0-D3(BJ) relaxations and vibrations, in the DFT code, 2 runs (4 to 13 atoms): 22 to 244 s each on 4 vCPUs (AMD EPYC).", "single points in four functionals, with PBE0's charges and bond orders, in the DFT code, 2 runs (4 to 13 atoms): 42 to 46 s each on 4 vCPUs (AMD EPYC).", "CCSD(T) in a triple-zeta basis, and MP2 in a quadruple-zeta one, in the DFT code (17 atoms): 24 s on one H200.", "CCSD(T) in a triple-zeta basis, and MP2 in a quadruple-zeta one, in the DFT code, 2 runs (4 to 13 atoms): 18 to 26 s each on 16 vCPUs (AMD EPYC).", "PBE0-D3(BJ) single points of the two unrelaxed fragments, in the DFT code (4 atoms): 14 s on 8 vCPUs (AMD EPYC)."]}